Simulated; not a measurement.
{"material": "amorphous Al₂O₃", "defect": "P in place of O", "method": "These results are calculated by density functional theory, in the hybrid HSE06 unless a key names another functional. The film is modelled by 6 periodic cells, with no surface, which were chosen from 8 for a low energy and a wide gap. First the learned potential PET-MAD-S 1.6 quenched them from the melt at about 60 K/ps, with springs to keep hot anions from pairing. r²SCAN then aged each by keeping whichever of over 100 local disturbances lowered it, and r²SCAN+rVV10 relaxed it to zero stress. Plain r²SCAN then relaxed its atoms once more. Each site is a random O atom of a cell. The film only relaxes about the defect, and isn't melted or annealed with it, so an impurity that was there during growth may be bonded otherwise. Our plane-wave PAW DFT code relaxed each charge at fixed volume and spin, first in r²SCAN (500 eV) from distorted starts and from the neighbouring charges' structures, and then in HSE06 (450 eV) from the best of those, at the k-point (¼, ¼, ¼), with Γ too for the band edges. Spin–orbit coupling and zero-point motion are left out. Charged cells have Kumagai and Oba's correction, and vertical levels that of Gake et al., both in our own code, with the film's dielectric constants from perturbation theory in r²SCAN, at Γ in one to three of its cells.", "known_error": "In our tests, mostly on vacancies, H and main-group guests in oxides and nitrides, a site's thermodynamic level in HSE06 moved by 0.05 eV in VASP at the same structures (root mean square), by 0.2 in a cell four times as large, and by 0.2 with 60% more starts, which moved a mean of six sites by 0.1. Most hardly moved, and a few by 1 eV or more. Those starts moved HSE06's vertical levels by 0.4 eV, and formation energies in both HSE06 and r²SCAN by 0.2, apart from two sites in Si₃N₄. Where we compared them, HSE06's gaps of such cells lay from about 1.5 eV under measured ones (SiO₂ and AlN) to about 1 over (Nb₂O₅), so whether a level near an edge is in a real film's gap isn't settled.", "check_against_measurements": "In HSE06, eleven vertical levels in amorphous oxides were 0.9 eV from measured absorption, photoemission and detrapping energies (root mean square), which misses our bar of 0.6, though an absorption also has the attraction that these leave out. The error in a change was 1.2 eV, against 2.1 for predicting none. HSE06's thermodynamic levels in two silicate glasses failed against redox potentials in melts: under 80% of pairs were in order, and changes were worse than predicting none. A melt compensates each charge and these cells don't, and the errors follow the defect's charge, by about 1 eV for each unit.", "definitions": "A level is the Fermi level at which two relaxed charges are equal in energy, whatever barrier lies between them. A vertical level keeps the atoms of its first charge, and has no attraction between electron and hole. Each method's edges are its own highest filled and lowest empty levels of the same cell with nothing added. They can be tail states, and they and the film's own traps can lie on the miscoordinated atoms that a fast quench leaves. U is the level at which a charge gains an electron less that at which it loses one. It is given only at sites where every carrier is on or beside the defect, so its mean needn't be the difference of the mean levels. A carrier counts as spread if under about half of it lies in a sphere of 15 atoms' volume. So small a cell can't hold a shallow, hydrogen-like state. A state with no unpaired electron is spin-restricted. Each method has its own state of each charge, which is the lowest that it found, except that one with a spread carrier has to be 0.7 eV lower to count, and one with a carrier trapped elsewhere 0.5 eV. Charges that weren't tried can be lower, as the film itself can trap further carriers. A bond is any contact within 0.45 Å of the covalent radii's sum that no third atom bridges at over 80°. Formation energies have the Fermi level at the method's own valence edge, and exchange atoms with black P and O₂ molecules. They leave out what the glass itself gained, where undoing the defect shows a gain. An atom's spin or share is that in its Voronoi cell.", "charges_tried": ["+1", "0", "−1"], "site": "6 of 6", "place_angstrom": [3.2, 5.08, 7.87], "bonds_of_the_O_that_was_there_in_r2scan": "Al at 1.72, Al at 1.74, Al at 2.03 Å", "the_host_cells_atoms_by_number_of_bonds_in_r2scan": {"Al": {"4": 23, "5": 18, "6": 3}, "O": {"2": 2, "3": 60, "4": 4}}, "structure_before_relaxing_made_from_the_r2scan_host": {"lattice_angstrom": [[10.379, -0.126, -0.168], [-0.122, 10.994, 0.298], [-0.164, 0.294, 10.325]], "positions_angstrom": {"Al1": [9.37, 5.5, 9.98], "Al2": [4.65, 4.14, 8.92], "Al3": [6.24, 9.67, 0.53], "Al4": [5.31, 1.0, 8.33], "Al5": [2.15, 4.43, 6.67], "Al6": [9.16, 10.41, 7.39], "Al7": [10.15, 7.38, 1.06], "Al8": [6.72, 7.25, 6.27], "Al9": [5.57, 5.66, 3.26], "Al10": [0.75, 8.6, 6.04], "Al11": [1.83, 10.7, 7.97], "Al12": [3.55, 9.36, 9.43], "Al13": [1.16, 7.33, 8.89], "Al14": [2.05, 1.73, 5.33], "Al15": [7.47, 1.43, 6.8], "Al16": [10.28, 11.08, 3.56], "Al17": [8.65, 8.2, 3.78], "Al18": [3.04, 5.98, 4.01], "Al19": [3.95, 3.55, 1.84], "Al20": [4.0, 6.62, 7.93], "Al21": [2.92, 0.42, 2.65], "Al22": [7.67, 2.97, 0.29], "Al23": [0.22, 1.63, 0.87], "Al24": [8.01, 4.48, 5.14], "Al25": [8.55, 0.62, 9.44], "Al26": [1.61, 8.7, 3.57], "Al27": [1.1, 4.72, 2.21], "Al28": [7.91, 8.29, 9.04], "Al29": [9.87, 2.8, 3.22], "Al30": [7.86, 5.78, 2.03], "Al31": [0.35, 6.05, 4.68], "Al32": [4.38, 8.55, 2.34], "Al33": [7.7, 0.39, 2.15], "Al34": [0.78, 10.07, 10.88], "Al35": [10.03, 5.36, 7.37], "Al36": [4.69, 3.72, 5.64], "Al37": [6.99, 10.04, 4.84], "Al38": [2.98, 2.4, 10.17], "Al39": [3.97, 9.02, 6.15], "Al40": [5.11, 0.81, 4.88], "Al41": [5.52, 6.89, 0.17], "Al42": [7.06, 4.31, 7.69], "Al43": [6.58, 2.65, 3.2], "Al44": [0.52, 2.28, 8.1], "O45": [4.55, 5.19, 4.71], "O46": [7.18, 8.22, 4.81], "O47": [6.41, 8.48, 9.95], "O48": [0.77, 9.97, 4.61], "O49": [6.97, 5.53, 6.29], "O50": [1.69, 1.3, 7.05], "O51": [0.57, 3.09, 1.83], "O52": [8.92, 2.34, 10.09], "O53": [8.6, 4.95, 8.4], "O54": [5.81, 9.51, 2.21], "O55": [10.44, 4.52, 3.46], "O56": [5.61, 1.06, 6.58], "O57": [8.2, 3.13, 3.87], "O58": [7.76, 3.13, 6.46], "O59": [5.17, 9.98, 5.28], "O60": [2.89, 7.78, 8.69], "O61": [2.81, 4.63, 2.67], "O62": [3.76, 3.77, 0.11], "O63": [8.71, 7.18, 10.12], "O64": [7.9, 10.87, 6.22], "O65": [0.64, 3.85, 7.33], "O66": [8.39, 4.48, 0.94], "O67": [7.63, 10.67, 0.83], "O68": [5.5, 3.97, 2.48], "O69": [1.29, 2.3, 9.73], "O70": [0.74, 8.18, -0.24], "O71": [4.92, 7.58, 6.72], "O72": [1.93, 5.6, 5.42], "O73": [5.42, 2.56, 4.56], "O74": [4.33, 7.06, 3.25], "O75": [9.32, 1.2, 2.35], "O76": [6.41, 3.8, 9.38], "O77": [3.05, 9.62, 2.83], "O78": [6.94, 1.99, 1.59], "O79": [3.31, 0.85, 4.36], "O80": [7.06, 1.18, 8.53], "O81": [4.19, 8.06, 0.6], "O82": [9.46, 1.14, 7.66], "O83": [2.98, 3.16, 5.77], "O84": [8.5, 10.0, 3.59], "O85": [2.47, 8.45, 5.41], "O86": [6.21, 6.28, 1.62], "O87": [0.34, 5.85, 1.19], "O88": [2.14, 10.47, 9.74], "O89": [10.05, 7.63, 4.68], "O90": [1.61, 6.89, 3.4], "O91": [10.93, 8.78, 1.91], "O92": [3.58, 1.74, 1.61], "O93": [5.32, 3.91, 7.24], "O94": [10.02, 11.2, 10.48], "O95": [4.12, 2.17, 8.88], "O96": [3.39, 10.0, 7.56], "O97": [0.5, 5.73, 9.14], "O98": [4.87, 10.58, 9.69], "O99": [1.16, 11.48, 2.37], "O100": [6.63, 0.63, 3.67], "O101": [5.1, 6.08, 9.18], "O102": [7.79, 7.94, 7.4], "O103": [0.53, 7.24, 7.24], "O104": [0.4, 9.88, 7.29], "O105": [7.31, 5.49, 3.72], "O106": [0.53, 1.77, 4.43], "O107": [8.49, 9.93, 8.92], "O108": [8.81, 7.24, 2.33], "O109": [9.52, 5.26, 5.68], "P110": [3.2, 5.08, 7.87]}}, "gap_in_hse06_ev": 5.28, "gap_in_r2scan_ev": 4.16, "levels": [{"charges": "+1/0", "above_valence_edge_in_hse06_ev": 3.96, "below_conduction_edge_in_hse06_ev": 1.31, "above_valence_edge_in_r2scan_ev": 2.96}, {"charges": "0/−1", "above_valence_edge_in_hse06_ev": 3.14, "below_conduction_edge_in_hse06_ev": 2.13, "above_valence_edge_in_r2scan_ev": 2.34}, {"charges": "+1/−1", "above_valence_edge_in_hse06_ev": 3.55, "below_conduction_edge_in_hse06_ev": 1.72, "above_valence_edge_in_r2scan_ev": 2.65}], "vertical_levels": [{"from_charge": "0", "to_charge": "+1", "above_valence_edge_in_hse06_ev": 0.91, "below_conduction_edge_in_hse06_ev": 4.37}, {"from_charge": "0", "to_charge": "−1", "above_valence_edge_in_hse06_ev": 4.72, "below_conduction_edge_in_hse06_ev": 0.56}, {"from_charge": "−1", "to_charge": "0", "above_valence_edge_in_hse06_ev": 1.69, "below_conduction_edge_in_hse06_ev": 3.59}], "u_by_charge_in_hse06_ev": {"0": -0.82}, "states_in_hse06": [{"charge": "+1", "unpaired_electrons": 0, "carriers": "on or beside the defect", "lowest_of_the_charges_tried_at_fermi_levels": "below 3.55 eV", "formation_energy_in_r2scan_ev": 5.19, "correction_included_in_hse06_ev": 0.22, "bonds_of_the_added_P": "O at 1.64, Al at 2.21, Al at 2.27, Al at 2.37 Å", "new_bonds_between_anions": ["O97–P110 at 1.64 Å"], "unpaired_electrons_tried_in_either_method": [0, 2], "starts": {"HSE06": 1, "r²SCAN": 16}, "largest_force_ev_per_angstrom": 0.035, "relaxed_positions_of_atoms_that_moved_over_0.15_angstrom": {"Al1": [9.16, 5.51, 10.06], "Al5": [1.68, 4.37, 6.32], "Al7": [10.34, 7.27, 1.17], "Al13": [1.37, 7.33, 8.97], "Al27": [1.08, 4.6, 2.1], "Al30": [7.82, 5.69, 2.18], "Al31": [0.21, 6.12, 4.44], "Al35": [9.23, 6.26, 7.11], "Al36": [4.53, 3.76, 5.63], "O49": [7.07, 5.58, 6.39], "O53": [8.72, 5.13, 8.41], "O55": [10.35, 4.51, 3.32], "O60": [3.02, 7.91, 8.61], "O62": [3.91, 3.69, 0.24], "O63": [8.84, 7.25, 10.18], "O65": [0.31, 3.55, 6.88], "O70": [0.99, 8.09, -0.05], "O71": [5.04, 7.68, 6.75], "O72": [1.75, 5.68, 5.21], "O83": [2.83, 3.21, 5.57], "O87": [0.34, 5.67, 0.97], "O90": [1.49, 6.95, 3.17], "O91": [10.74, 8.84, 1.97], "O93": [5.18, 4.09, 7.24], "O97": [1.56, 5.62, 9.24], "O99": [1.15, 11.39, 2.25], "O102": [8.03, 7.64, 7.44], "O103": [0.38, 7.35, 7.46], "O105": [7.19, 5.45, 3.83], "O108": [8.98, 6.99, 2.51], "O109": [9.4, 5.47, 5.53], "P110": [2.66, 4.96, 8.21]}}, {"charge": "0", "unpaired_electrons": 1, "carriers": "on or beside the defect", "formation_energy_in_r2scan_ev": 8.14, "bonds_of_the_added_P": "Al at 2.20, Al at 2.26, Al at 2.38 Å", "atoms_with_most_spin": [{"atom": "P110", "spin": 0.64}, {"atom": "O97", "spin": 0.1, "from_the_added_atom_angstrom": 2.7, "bonds": "Al at 1.76, Al at 1.80, Al at 1.87 Å"}], "unpaired_electrons_tried_in_either_method": [1], "starts": {"HSE06": 1, "r²SCAN": 19}, "largest_force_ev_per_angstrom": 0.023, "relaxed_positions_of_atoms_that_moved_over_0.15_angstrom": {"Al2": [4.69, 4.0, 9.07], "Al5": [1.69, 4.34, 6.32], "Al7": [10.27, 7.29, 1.08], "Al10": [0.85, 8.76, 5.97], "Al19": [3.95, 3.48, 1.99], "Al31": [0.25, 6.15, 4.56], "Al35": [9.46, 6.16, 7.32], "Al36": [4.55, 3.77, 5.64], "O46": [7.28, 8.26, 4.92], "O53": [8.39, 5.1, 8.41], "O62": [3.89, 3.69, 0.29], "O65": [0.33, 3.48, 6.83], "O71": [5.04, 7.67, 6.79], "O72": [1.8, 5.69, 5.27], "O83": [2.84, 3.22, 5.54], "O87": [0.4, 5.73, 1.05], "O89": [10.15, 7.77, 4.61], "O90": [1.58, 6.93, 3.24], "O93": [5.13, 4.01, 7.28], "O95": [4.18, 2.1, 9.01], "O97": [0.25, 5.89, 8.89], "O102": [8.08, 7.55, 7.46], "O103": [0.47, 7.55, 7.22], "O104": [0.48, 10.05, 7.19], "O108": [8.94, 7.11, 2.42], "O109": [9.41, 5.5, 5.65], "P110": [2.67, 4.91, 8.2]}}, {"charge": "−1", "unpaired_electrons": 0, "lowest_of_the_charges_tried_at_fermi_levels": "above 3.55 eV", "formation_energy_in_r2scan_ev": 10.48, "correction_included_in_hse06_ev": 0.17, "bonds_of_the_added_P": "Al at 2.19, Al at 2.22, Al at 2.36, Al at 2.44 Å", "unpaired_electrons_tried_in_either_method": [0], "starts": {"HSE06": 1, "r²SCAN": 10}, "largest_force_ev_per_angstrom": 0.046, "relaxed_positions_of_atoms_that_moved_over_0.15_angstrom": {"Al1": [9.21, 5.5, 9.94], "Al2": [4.63, 3.98, 8.99], "Al5": [1.8, 4.41, 6.48], "Al7": [10.29, 7.25, 1.07], "Al10": [0.88, 8.7, 5.99], "Al13": [1.36, 7.13, 8.79], "Al19": [3.96, 3.46, 1.98], "Al34": [0.76, 9.95, 10.76], "Al35": [9.43, 6.16, 7.34], "O46": [7.3, 8.25, 4.92], "O53": [8.28, 5.1, 8.43], "O60": [3.04, 7.96, 8.58], "O62": [3.94, 3.62, 0.28], "O63": [8.7, 7.22, 10.28], "O65": [0.41, 3.51, 6.87], "O70": [0.91, 8.0, -0.24], "O71": [5.08, 7.68, 6.76], "O72": [1.83, 5.66, 5.29], "O76": [6.36, 3.63, 9.35], "O83": [2.87, 3.24, 5.61], "O87": [0.34, 5.68, 1.07], "O89": [10.17, 7.74, 4.63], "O90": [1.59, 6.91, 3.24], "O96": [3.52, 10.15, 7.51], "O97": [0.07, 5.92, 8.92], "O101": [5.3, 6.14, 9.14], "O102": [8.09, 7.55, 7.46], "O103": [0.53, 7.48, 7.22], "O104": [0.49, 10.02, 7.19], "O107": [8.57, 9.85, 8.81], "O108": [8.95, 7.1, 2.44], "O109": [9.39, 5.49, 5.67], "P110": [2.64, 5.09, 8.39]}}]}